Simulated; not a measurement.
{"formula": "Al2SiO5", "space_group": "Pnnm", "property": "vacancy", "of": {"defect": "Si vacancy", "charge": 0}, "method": {"name": "r²SCAN supercell, relaxed in a fixed cell", "program": "dft", "known_error": "In 25 pure metals the vacancy's energy was 0.3 eV from the measured one on average and up to 1.1 eV off, and five vacancies other than O's in compounds with a gap were 0.2 to 1.1 eV too low; no alloy or metallic compound was checked, and of magnetic compounds only two oxides, whose O vacancies were 0.3 and 0.9 eV too high."}, "notes": ["Those differ slightly, which adds to the error of any difference between the runs, and can by itself fail a check.", "It is in a supercell of 128 atoms that repeats every 11.1 Å.", "In the compound the chemical potential of Si is at most its element's, and wherever it is lower, the vacancy costs less by as much.", "Only the neutral defect was calculated, though in a crystal with a gap a charged one may cost less.", "The remaining notes are on the crystal's structure and ground state.", "The gap in r²SCAN is typically 20 to 30% too narrow, by our tests."], "caution": "Some of these results are doubtful; see the notes after them.", "structure": {"cell": {"a": 7.791, "b": 7.897, "c": 5.558}, "sites": [["Al", "4e", 0, 0, 0.2418], ["Al", "4g", 0.1297, 0.3612, 0], ["Si", "4g", 0.2462, 0.7484, 0], ["O", "4g", 0.0773, 0.1371, 0], ["O", "4g", 0.1029, 0.5999, 0], ["O", "4g", 0.4247, 0.6376, 0], ["O", "8h", 0.2298, 0.8666, 0.2396]], "relaxed_in": "r²SCAN", "starting_structure": "a measured one from the Crystallography Open Database"}, "values": {"formation_energy_with_its_atom_put_in_its_element_eV": 13.92, "the_same_with_no_atom_moved_eV": 16.01, "element_as": "Si (space group Fd-3m)", "change_of_net_moment_muB": 2.0}, "ground_state": {"method": "r²SCAN", "program": "dft", "energy_above_hull_meV_per_atom": 0, "magnetic_order": "none"}, "notes_on_the_results": {"notes": ["Relaxing moves the nearest atoms: 4 O by between 1.03 Å inwards and 0.16 Å outwards. The distances that shorten by 0.4 Å or more, to under 3.6 Å, are 1 O–O from 2.53 to 1.36 Å, 2 Al–O from 3.50 to 2.83 Å, 2 O–O from 2.68 to 2.19 Å, 2 Al–O from 4.04 to 3.31 Å, 2 O–O from 3.74 to 3.14 Å, 1 O–O from 3.66 to 3.25 Å and 1 more, which may include new bonds.", "The crystal's gap in r²SCAN is 5.67 eV, and the vacancy leaves 5.0 electrons in it, about 0.5 eV above the valence band (from 0.3 to 0.9 eV in this cell), and 2.0 empty states in it, about 2.5 eV above the valence band. Further filled levels lie up to about 0.2 eV above the valence band.", "Many real oxides, nitrides and halides trap a hole on one or two anions beside a cation's vacancy, and a functional without exact exchange tends to spread it. So such a vacancy's empty levels may lie much deeper in the gap, and nothing here shows that it is a shallow acceptor.", "A learned potential (PET-OMat) gave DFT its first guess. It also pushed the atoms around this vacancy to look for other minima, and the lowest that it reached in that way led DFT to the form that counts. Such a search can miss a still lower one. From the undistorted crystal, DFT reached the same energy. Six further starting structures for DFT had a new bond or two between the vacancy's anions. Those gave no clearly lower form. Also relaxed: the same site from a starting structure with bonded anions, 1.04 eV higher (its largest move is O's 1.40 Å, its shortest new contact is O–O at 1.49 Å and its highest filled level lies about 1.6 eV above the valence band); the same site from a starting structure with bonded anions, 1.11 eV higher (its largest move is O's 1.53 Å, its shortest new contact is O–O at 1.43 Å and its highest filled level lies about 1.7 eV above the valence band); the same site from a starting structure with bonded anions, 2.05 eV higher (its largest move is O's 0.73 Å, its shortest new contact is O–O at 1.33 Å and its highest filled level lies about 0.8 eV above the valence band); the same site from a starting structure with bonded anions, 2.22 eV higher."]}, "run_times": {"this_property": ["The learned potential PET-OMat, relaxations of a supercell with a vacancy (127 atoms, 1 defect position): 2.4 min on 16 vCPUs (Intel Xeon).", "r²SCAN relaxation in a fixed cell, 14 runs (4 k-points): from 30 s (128 atoms, 6 steps) to 1.9 min (127 atoms, 20 steps) on 16 vCPUs (AMD EPYC), summing to 15 min.", "r²SCAN single point, 24 runs (127 atoms, spin-polarised): from 31 s (4 k-points) to 1.7 min (16 k-points) on 16 vCPUs (AMD EPYC), summing to 17 min.", "r²SCAN single point, 2 runs (32 atoms): 10 s (16 k-points) and 18 s (64 k-points) on 4 vCPUs (AMD EPYC).", "r²SCAN single point, 2 runs (127 atoms, 4 k-points, spin-polarised): 2.3 min each on 16 vCPUs (AMD EPYC).", "Together these used 10 vCPU-hours.", "Its runs, timed or not, include those on the perfect crystal, but not any shared ones behind its element's energy."]}}